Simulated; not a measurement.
{"formula": "Ti2VO4", "space_group": "Fdd2", "property": "spontaneous polarisation and its reversal", "method": {"name": "r²SCAN+U (U = 1.4 eV on Ti and 1 eV on V), with a search for a non-polar structure from which the Berry phase could be followed, at 0 K", "program": "The DFT code, with our own scripts for that search", "known_error": "The error of these figures isn't known, since our tests against measurement counted no such run."}, "notes": ["Those differ slightly, which adds to the error of any difference between the runs, and can by itself fail a check.", "The remaining notes are on the crystal's structure and ground state.", "In our tests on oxides, the gap in r²SCAN with a U missed measured ones by 0.5 eV on average, and was about as often too wide as too narrow.", "r²SCAN+U can choose the wrong magnetic order, or give one to a crystal that really has none."], "caution": "Some of these results are doubtful; see the notes after them.", "values": {"spontaneous_polarisation_μC_per_cm2": null, "switching_barrier_upper_bound_meV_per_atom": null, "polar_well_depth_upper_bound_meV_per_atom": null, "ideal_switching_field_upper_bound_MV_per_cm": null}, "structure": {"cell": {"a": 9.823, "b": 9.999, "c": 6.056}, "sites": [["Ti", "16b", 0.027, 0.2547, 0], ["V", "8a", 0, 0, 0.2346], ["O", "16b", 0.1025, 0.3315, 0.2665], ["O", "16b", 0.1226, 0.3312, 0.7272]], "relaxed_in": "r²SCAN+U (U = 1.4 eV on Ti and 1 eV on V)", "starting_structure": "a calculated one from the Alexandria database"}, "ground_state": {"method": "r²SCAN+U", "program": "dft", "energy_above_hull_meV_per_atom": 49, "magnetic_order": "ferrimagnetic"}, "notes_on_the_results": {"notes": ["No polarisation or barrier is given. The reference is a non-polar structure halfway to the reversed crystal, but the electrons' state and its Berry phase couldn't be followed smoothly to it. Each atom is taken straight to a nearby place of its kind in the reversed copy, so routes on which a group turns far, and most on which layers slide, aren't tried.", "Relaxed with its symmetry held, the reference has space group C2/c, and came out 96.8 meV per atom above the crystal.", "With its own axes and origin, it has a = 5.974 Å, b = 11.413 Å, c = 5.747 Å and beta = 119.07°, with Ti at 4e (0, 0.1489, 0.25), Ti at 4e (0, 0.6919, 0.25), V at 4e (0, 0.4277, 0.25), O at 8f (0.1561, 0.2811, 0.146) and O at 8f (0.205, 0.4383, 0.6782).", "Another reference, in space group I-42d, lies 222 meV per atom above the crystal. It gives no polarisation, since it came out with no gap, or one under 0.15 eV, which in a magnet may be a failing of the calculation.", "Another reference, in space group I-42d, lies 235 meV per atom above the crystal. It gives no polarisation, since it came out with no gap, or one under 0.15 eV, which in a magnet may be a failing of the calculation.", "Another reference, in space group Fddd, lies 265 meV per atom above the crystal. It gives no polarisation, since it came out with no gap, or one under 0.15 eV, which in a magnet may be a failing of the calculation.", "Another reference, in space group C2/c, lies 393 meV per atom above the crystal. It gives no polarisation, since it came out with no gap, or one under 0.15 eV, which in a magnet may be a failing of the calculation.", "The calculations for the lowest reference didn't settle, so no depth is given for the polar well.", "With a U this crystal's electrons have several states, which weren't searched again in the reference. That could therefore lie lower, so its energy, the well's depth and the field aren't given as values. Where a reference slides back into the crystal, it is relaxed again from a symmetric filling of the orbitals, which can leave it tens of meV per atom too high.", "The remaining notes are on the crystal's structure and ground state.", "The lowest calculated mixture of competing phases rests on the fitted energy of V, with which that metal's compounds are usually off by 0.1 eV for each of its atoms, and seldom by over 0.3. Alloys and other metal-rich compounds of V are left out in r²SCAN+U, and one of them might lower the mixture."]}, "run_times": {"this_property": ["r²SCAN+U relaxation, 5 runs (14 atoms, 5×5×5 k-mesh, spin-polarised): from 28 s (2 steps) to 2.1 min (10 steps) on 4 vCPUs, summing to 7.5 min.", "r²SCAN+U relaxation, 4 runs (14 atoms, 5×5×5 k-mesh, spin-polarised): from 16 s (4 steps) to 92 s (12 steps) on 16 vCPUs, summing to 3.3 min.", "r²SCAN+U relaxation, 5 runs (14 atoms, spin-polarised): from 4 s (256 k-points, 2 steps) to 8 s (5×5×5 k-mesh, 12 steps) on one H100 GPU, summing to 33 s.", "r²SCAN+U single point, 8 runs (14 atoms, spin-polarised): from 24 s (256 k-points) to 2.2 min (240 k-points) on 4 vCPUs, summing to 7.2 min.", "r²SCAN+U relaxation, 3 runs (14 atoms, spin-polarised): from 2.5 min (256 k-points, 4 steps) to 5.8 min (5×5×5 k-mesh, 8 steps) on 4 vCPUs (Intel Xeon), summing to 13 min.", "r²SCAN+U relaxation (14 atoms, 256 k-points, spin-polarised, 2 steps): 9 s on one H100 GPU.", "r²SCAN+U single point, 2 runs (14 atoms, spin-polarised): 81 s (576 k-points) and 2.9 min (9×9×9 k-mesh) on 4 vCPUs (Intel Xeon 6975P-C).", "r²SCAN+U single point with band energies, 6 runs (14 atoms, spin-polarised): from 23 s (240 k-points, bands at 34 k-points) to 5.8 min (9×9×9 k-mesh, bands at 847 k-points) on 16 vCPUs, summing to 10 min.", "r²SCAN+U single point with band energies, 3 runs (14 atoms, spin-polarised): from 75 s (240 k-points, bands at 56 k-points) to 9.6 min (9×9×9 k-mesh, bands at 14 k-points) on 4 vCPUs, summing to 18 min.", "r²SCAN+U single point with Berry-phase polarisation, 10 runs (14 atoms, 6×6×6 k-mesh, spin-polarised): 82 s to 7.5 min each on 4 vCPUs, summing to 39 min.", "r²SCAN+U single point with Berry-phase polarisation, 2 runs (14 atoms, 6×6×6 k-mesh, spin-polarised): 44 to 51 s each on 16 vCPUs (AMD EPYC).", "r²SCAN+U single point with band energies (14 atoms, 252 k-points, bands at 242 k-points, spin-polarised): 4.8 min on 4 vCPUs (AMD EPYC).", "r²SCAN+U single point with band energies (14 atoms, 252 k-points, bands at 242 k-points, spin-polarised): 99 s on 16 vCPUs (AMD EPYC).", "Together these used 11 vCPU-hours and 41 s of an H100."]}}